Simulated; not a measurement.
{"formula": "TiRhPdIn", "space_group": "I-4m2", "property": "plasma frequency and Fermi velocity", "method": {"name": "r²SCAN", "program": "The DFT code and BoltzTraP2 26.3.1", "known_error": "In our tests on 28 metals, its plasma frequencies missed the measured ones by 13% in the median and were mostly too high, most of all in the magnets Fe and FeSn, at 1.7 and 2.6 times the measured."}, "notes": ["BoltzTraP2 interpolated the bands from 725 irreducible k-points. The sums over the Fermi surface are at 300 K, without spin–orbit coupling. The plasma frequency is Drude's, unscreened. All electrons are taken to have one mean free path λ, which isn't calculated. Correlations that make electrons heavier are left out."], "structure": {"cell": {"a": 4.136, "c": 7.397}, "sites": [["Ti", "2a", 0, 0, 0], ["Rh", "2c", 0, 0.5, 0.25], ["Pd", "2d", 0, 0.5, 0.75], ["In", "2b", 0, 0, 0.5]], "relaxed_in": "r²SCAN", "starting_structure": "a calculated one from the Alexandria database"}, "values": {"plasma_frequency_eV": 1.66, "rms_fermi_velocity_1e5_m_per_s": 2.72, "resistivity_times_mean_free_path_1e-16_ohm_m2": 53.0, "lowest_plasma_frequency_eV": 1.43, "highest_plasma_frequency_eV": 2.03, "resistivity_times_mean_free_path_along_best_axis_1e-16_ohm_m2": 36.7, "resistivity_times_mean_free_path_along_worst_axis_1e-16_ohm_m2": 68.2}, "ground_state": {"method": "r²SCAN", "program": "dft", "energy_above_hull_meV_per_atom": 23, "magnetic_order": "none"}, "notes_on_the_results": {"notes": ["The plasma frequency is 1.43 eV in the ab plane and 2.03 along c, with a root mean square of 1.66. On their own k-mesh, these sums have 0.22 states per eV and atom at the Fermi level.", "The resistivity times λ is 68.2 × 10⁻¹⁶ Ω m² in the ab plane and 36.7 along c, with a harmonic mean of 53.0."]}, "run_times": {"this_property": ["r²SCAN single point with band energies, 5 runs (4 atoms, 800 k-points): from 14 s (bands at 114 k-points) to 33 s (bands at 725 k-points) on 4 vCPUs (AMD EPYC), summing to 1.8 min.", "BoltzTraP2, band interpolation and Boltzmann transport, 3 runs (4 atoms, 4 bands): from 5 s (114 irreducible k-points) to 9 s (725 irreducible k-points) on 4 vCPUs (AMD EPYC), summing to 20 s.", "Together these used 8.5 vCPU-minutes."]}}